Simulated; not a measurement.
{"formula": "Ga2V4O9", "space_group": "C2/c", "property": "phonon spectrum", "method": {"name": "harmonic phonons by finite displacements in r²SCAN+U", "program": "The DFT code for the forces and phonopy 4.13 for the interpolation, with our own scripts for the force constants and sums", "known_error": "In our tests of r²SCAN on magnetic insulators, mostly with a U, the highest optical frequency at Γ, without any longitudinal shift, was typically 1% from the measured one and at worst 35% (17 crystals), and the entropy, which lacks the spins' part, up to 22% too low (4)."}, "notes": ["The force constants are from frozen waves at 6 distinct wavevectors, on a superlattice that is at least 10 Å across.", "The LO–TO splitting is from Born charges and ε∞ found by perturbation theory with PBEsol+U, on the crystal as relaxed in PBEsol+U, with a U of 2.4 eV on V, so the longitudinal modes and the highest frequency are less sure than the rest.", "The optical frequencies at Γ are without the shift of the longitudinal modes.", "The sums over the modes are given whether or not the crystal survives to each temperature, and leave out anharmonicity, thermal expansion and the spins' part.", "An instability between the calculated wavevectors could be missed, as could a weak one to a uniform strain.", "The Debye temperature is that of a Debye spectrum with the same mean frequency, and can lie far from the usual one, which rests on the sound waves.", "The dispersion's lines are in the reciprocal axes of the conventional cell, and run from Γ up to the wave that doubles the primitive cell. A point with * is interpolated, which is least sure for the lowest branches, and can make a real mode imaginary. At ζ = 0 the longitudinal modes have their shift for that direction.", "Wavevectors q are in the reciprocal axes of the conventional cell.", "The remaining notes are on the crystal's structure and ground state.", "In our tests on oxides, the gap in r²SCAN with a U missed measured ones by 0.5 eV on average, and was about as often too wide as too narrow.", "r²SCAN+U can choose the wrong magnetic order, or give one to a crystal that really has none.", "With a U, an order of the d orbitals can distort a crystal far more than it really does."], "caution": "Some of these results are doubtful; see the notes after them.", "structure": {"cell": {"a": 8.75, "b": 5.021, "c": 13.68, "beta": 90.66}, "sites": [["Ga", "8f", 0.0005, 0.0048, 0.1468], ["V", "8f", 0.1652, 0.4918, 0.8135], ["V", "8f", 0.1646, 0.4995, 0.517], ["O", "4e", 0, 0.3004, 0.25], ["O", "8f", 0.0105, 0.3384, 0.9156], ["O", "8f", 0.1514, 0.1473, 0.7529], ["O", "8f", 0.1656, 0.2014, 0.4157], ["O", "8f", 0.179, 0.1506, 0.0842]], "relaxed_in": "r²SCAN+U (U = 1 eV on V)", "starting_structure": "a calculated one from the Alexandria database"}, "values": {"has_imaginary_modes": false, "highest_frequency_cm-1": 704, "optical_frequencies_at_gamma_cm-1": [95, 96, 97, 108, 159, 173, 174, 176, 179, 189, 201, 202, 213, 216, 235, 242, 250, 253, 255, 259, 272, 277, 282, 282, 290, 295, 304, 308, 309, 312, 317, 318, 322, 327, 335, 336, 337, 345, 349, 354, 362, 365, 371, 378, 378, 380, 394, 398, 405, 416, 419, 419, 422, 428, 431, 434, 435, 441, 445, 454, 457, 466, 468, 496, 522, 525, 534, 536, 542, 552, 558, 566, 567, 581, 584, 586, 587, 589, 606, 608, 608, 620, 665, 671, 676, 677, 688], "highest_longitudinal_frequency_at_gamma_cm-1": 692, "frequencies_at_zone_boundary_cm-1": {"q = (0, 0, 1/2)": [49, 49, 52, 52, 94, 94, 139, 139, 149, 149, 182, 182, 203, 203, 215, 215, 230, 230, 240, 240, 263, 263, 267, 267, 275, 275, 290, 290, 300, 300, 301, 301, 308, 308, 325, 325, 341, 341, 345, 345, 348, 348, 364, 364, 374, 374, 379, 379, 388, 388, 402, 402, 420, 420, 422, 422, 430, 430, 435, 435, 442, 442, 458, 458, 469, 469, 516, 516, 539, 539, 552, 552, 554, 554, 573, 573, 581, 581, 592, 592, 605, 605, 615, 615, 667, 667, 672, 672, 685, 685], "q = (1, 0, 0)": [104, 129, 132, 141, 144, 156, 157, 160, 164, 168, 169, 176, 176, 182, 191, 201, 209, 216, 219, 236, 246, 253, 262, 272, 274, 280, 285, 285, 287, 299, 299, 300, 300, 303, 303, 324, 329, 332, 333, 340, 345, 346, 352, 354, 360, 366, 366, 373, 380, 387, 388, 396, 397, 415, 416, 417, 425, 430, 436, 445, 445, 460, 479, 483, 483, 485, 498, 503, 508, 522, 531, 533, 550, 556, 560, 565, 570, 581, 610, 614, 629, 633, 643, 650, 653, 657, 666, 672, 674, 676], "q = (1/2, 1/2, 1/2)": [122, 127, 143, 144, 148, 149, 154, 158, 166, 170, 174, 175, 183, 189, 190, 202, 208, 217, 232, 238, 245, 255, 263, 266, 277, 279, 283, 284, 294, 295, 305, 307, 314, 316, 320, 323, 330, 330, 334, 341, 351, 352, 354, 359, 365, 372, 374, 375, 378, 378, 392, 397, 401, 408, 411, 423, 425, 434, 439, 445, 457, 468, 476, 483, 487, 494, 502, 503, 515, 517, 522, 531, 536, 546, 553, 557, 569, 572, 611, 618, 623, 637, 639, 644, 644, 646, 664, 665, 698, 699], "q = (1, 0, 1/2)": [123, 123, 140, 140, 149, 149, 155, 155, 165, 165, 175, 175, 180, 180, 190, 190, 215, 215, 230, 230, 248, 248, 265, 265, 274, 274, 281, 281, 295, 295, 298, 298, 303, 303, 321, 321, 324, 324, 340, 340, 345, 345, 352, 352, 358, 358, 380, 380, 384, 384, 390, 390, 408, 408, 409, 409, 430, 430, 445, 445, 447, 447, 482, 482, 487, 487, 495, 495, 522, 522, 528, 528, 557, 557, 558, 558, 577, 577, 611, 611, 631, 631, 647, 647, 656, 656, 669, 669, 674, 674], "q = (1/2, 1/2, 0)": [123, 127, 143, 143, 146, 149, 156, 163, 164, 170, 171, 173, 185, 185, 197, 202, 207, 215, 224, 234, 251, 265, 266, 269, 275, 278, 280, 282, 287, 296, 302, 307, 315, 318, 323, 323, 326, 330, 335, 338, 351, 355, 357, 358, 367, 368, 374, 374, 377, 378, 392, 398, 401, 410, 416, 417, 430, 432, 440, 443, 455, 468, 472, 485, 489, 492, 505, 505, 514, 515, 520, 532, 533, 548, 553, 558, 566, 575, 608, 622, 623, 633, 642, 643, 644, 646, 664, 667, 691, 704]}, "dispersion_cm-1": {"(ζ, 0, 0)": {"ζ = 0": [0, 0, 0, 95, 97, 97, 108, 159, 173, 174, 176, 179, 189, 201, 202, 216, 216, 235, 242, 250, 253, 256, 259, 277, 282, 282, 282, 291, 295, 304, 307, 309, 312, 317, 319, 322, 327, 335, 337, 344, 345, 349, 354, 362, 371, 374, 377, 378, 394, 394, 398, 405, 416, 419, 420, 422, 428, 431, 434, 435, 441, 454, 457, 465, 468, 487, 522, 525, 534, 536, 542, 551, 558, 559, 566, 579, 584, 586, 587, 589, 603, 608, 609, 620, 659, 665, 671, 676, 687, 688], "ζ = 1/2*": [70, 74, 111, 114, 129, 130, 150, 153, 168, 169, 171, 192, 195, 199, 207, 211, 212, 215, 227, 233, 239, 245, 248, 260, 280, 284, 288, 288, 297, 301, 303, 308, 313, 317, 319, 322, 324, 333, 336, 337, 346, 352, 357, 358, 362, 365, 373, 383, 388, 388, 398, 400, 402, 408, 414, 420, 429, 429, 434, 437, 448, 457, 468, 475, 486, 487, 501, 502, 524, 529, 540, 551, 554, 555, 561, 568, 575, 579, 599, 604, 614, 623, 631, 641, 655, 658, 671, 674, 680, 683], "ζ = 1": [104, 129, 132, 141, 144, 156, 157, 160, 164, 168, 169, 176, 176, 182, 191, 201, 209, 216, 219, 236, 246, 253, 262, 272, 274, 280, 285, 285, 287, 299, 299, 300, 300, 303, 303, 324, 329, 332, 333, 340, 345, 346, 352, 354, 360, 366, 366, 373, 380, 387, 388, 396, 397, 415, 416, 417, 425, 430, 436, 445, 445, 460, 479, 483, 483, 485, 498, 503, 508, 522, 531, 533, 550, 556, 560, 565, 570, 581, 610, 614, 629, 633, 643, 650, 653, 657, 666, 672, 674, 676]}, "(0, ζ, 0)": {"ζ = 0": [0, 0, 0, 95, 96, 97, 108, 159, 173, 174, 176, 179, 189, 201, 202, 213, 216, 235, 242, 250, 253, 255, 259, 272, 277, 282, 287, 290, 295, 304, 307, 309, 312, 318, 318, 322, 327, 335, 336, 345, 349, 354, 359, 365, 371, 371, 377, 378, 380, 394, 398, 405, 416, 419, 419, 422, 428, 431, 434, 435, 441, 445, 457, 466, 466, 496, 511, 522, 525, 536, 538, 551, 555, 566, 567, 581, 584, 586, 587, 589, 606, 607, 609, 620, 665, 666, 671, 676, 677, 692], "ζ = 1/2*": [99, 128, 134, 136, 146, 146, 160, 165, 166, 172, 177, 186, 188, 190, 193, 200, 210, 214, 225, 232, 244, 248, 256, 257, 279, 281, 290, 297, 297, 302, 306, 311, 315, 317, 322, 324, 332, 332, 337, 340, 347, 352, 353, 360, 366, 368, 371, 372, 376, 380, 385, 403, 403, 408, 409, 415, 426, 431, 434, 446, 461, 468, 481, 485, 488, 491, 502, 502, 509, 519, 520, 532, 542, 550, 552, 557, 566, 569, 603, 616, 632, 633, 639, 639, 646, 650, 670, 671, 688, 699], "ζ = 1": [104, 129, 132, 141, 144, 156, 157, 160, 164, 168, 169, 176, 176, 182, 191, 201, 209, 216, 219, 236, 246, 253, 262, 272, 274, 280, 285, 285, 287, 299, 299, 300, 300, 303, 303, 324, 329, 332, 333, 340, 345, 346, 352, 354, 360, 366, 366, 373, 380, 387, 388, 396, 397, 415, 416, 417, 425, 430, 436, 445, 445, 460, 479, 483, 483, 485, 498, 503, 508, 522, 531, 533, 550, 556, 560, 565, 570, 581, 610, 614, 629, 633, 643, 650, 653, 657, 666, 672, 674, 676]}, "(0, 0, ζ)": {"ζ = 0": [0, 0, 0, 95, 96, 97, 108, 159, 174, 176, 179, 179, 189, 201, 202, 213, 216, 235, 242, 250, 253, 255, 259, 273, 277, 282, 282, 292, 295, 304, 307, 309, 312, 317, 322, 327, 334, 335, 337, 345, 349, 354, 362, 365, 371, 377, 378, 380, 381, 394, 398, 407, 416, 419, 422, 425, 428, 431, 434, 435, 441, 451, 454, 457, 468, 471, 514, 522, 534, 536, 542, 551, 558, 566, 566, 579, 584, 586, 587, 589, 604, 608, 609, 620, 656, 665, 671, 676, 679, 688], "ζ = 1/4*": [25, 26, 49, 74, 76, 119, 126, 135, 161, 166, 180, 183, 196, 203, 209, 217, 224, 231, 240, 247, 254, 259, 265, 271, 273, 281, 286, 292, 297, 301, 303, 308, 310, 310, 323, 327, 337, 338, 342, 345, 348, 353, 362, 365, 373, 375, 377, 381, 384, 392, 399, 405, 418, 419, 422, 423, 429, 431, 434, 435, 441, 448, 453, 460, 468, 471, 515, 519, 537, 539, 542, 552, 555, 563, 569, 576, 582, 583, 590, 591, 604, 607, 611, 619, 661, 666, 671, 674, 682, 688], "ζ = 1/2": [49, 49, 52, 52, 94, 94, 139, 139, 149, 149, 182, 182, 203, 203, 215, 215, 230, 230, 240, 240, 263, 263, 267, 267, 275, 275, 290, 290, 300, 300, 301, 301, 308, 308, 325, 325, 341, 341, 345, 345, 348, 348, 364, 364, 374, 374, 379, 379, 388, 388, 402, 402, 420, 420, 422, 422, 430, 430, 435, 435, 442, 442, 458, 458, 469, 469, 516, 516, 539, 539, 552, 552, 554, 554, 573, 573, 581, 581, 592, 592, 605, 605, 615, 615, 667, 667, 672, 672, 685, 685]}}, "density_of_states": {"bin_width_cm-1": 40, "percent_of_modes": [0, 1, 2, 5, 8, 6, 6, 10, 10, 9, 8, 5, 6, 7, 4, 5, 6, 2]}, "mean_frequency_cm-1": 381, "mean_frequency_by_element_cm-1": {"Ga": 224, "V": 292, "O": 455}, "debye_temperature_of_the_mean_frequency_K": 730, "widest_gap_cm-1": 0, "zero_point_energy_meV_per_atom": 70.8, "vibrational_free_energy_meV_per_atom": {"50 K": 71, "100 K": 70, "200 K": 64, "298 K": 51, "600 K": -24, "1000 K": -179}, "vibrational_entropy_J_per_K_mol_atoms": {"50 K": 0.5, "100 K": 2.6, "200 K": 9.4, "298 K": 16.0, "600 K": 30.9, "1000 K": 43.0}, "isochoric_heat_capacity_J_per_K_mol_atoms": {"50 K": 1.3, "100 K": 5.8, "200 K": 14.1, "298 K": 18.7, "600 K": 23.0, "1000 K": 24.2}, "isochoric_specific_heat_at_298_K_J_per_g_K": 0.574, "mean_on_site_force_constant_N_per_m": {"Ga": 250, "V": 301, "O": 214}, "rms_displacement_along_one_axis_at_298_K_Å": {"Ga": 0.062, "V": 0.059, "O": 0.069}, "rms_displacement_along_one_axis_at_0_K_Å": {"Ga": 0.036, "V": 0.037, "O": 0.052}, "rms_displacement_by_axis_at_298_K_Å": {"Ga": {"a": 0.062, "b": 0.06, "c": 0.065}, "V": {"a": 0.058, "b": 0.058, "c": 0.061}, "O": {"a": 0.068, "b": 0.067, "c": 0.073}}}, "ground_state": {"method": "r²SCAN+U", "program": "dft", "energy_above_hull_meV_per_atom": 34, "magnetic_order": "antiferromagnetic"}, "notes_on_the_results": {"notes": ["The zone's boundary is listed only where a wave doubles the cell. The softest mode there has 42% of its kinetic energy on V, 29% on Ga and 29% on O, and moves the atoms mostly along b.", "The spectrum has no gap wider than 6 cm⁻¹.", "The forces are those of its calculated antiferromagnetic order at 0 K.", "Its d or f orbitals are ordered, and how its modes split depends on which of their states the search found.", "The remaining notes are on the crystal's structure and ground state.", "The crystal's relaxation began in space group P-3c1 with 30 atoms in the primitive cell, and didn't keep that symmetry.", "Against the structure on which the magnetic orders were first compared, the lowest one's relaxation shifts atoms by up to 0.05 Å."]}, "run_times": {"this_property": ["r²SCAN+U single point, 70 runs (60 atoms, 96 k-points, spin-polarised): 95 s to 7.5 min each on 16 vCPUs (AMD EPYC), summing to 4.5 h.", "r²SCAN+U single point, 136 runs (120 atoms, 48 k-points, spin-polarised): 3.0 to 7.5 min each on 32 vCPUs, summing to 10 h.", "PBEsol+U single point, 3 runs (60 atoms, spin-polarised): from 15 s (16 k-points) to 40 s (60 k-points) on 16 vCPUs (AMD EPYC), summing to 72 s.", "PBEsol+U search for the lowest filling of the orbitals (60 atoms, 6 k-points, spin-polarised, light settings): 2.5 min on 16 vCPUs (AMD EPYC).", "PBEsol+U relaxation (60 atoms, 16 k-points, spin-polarised, 7 steps): 23 s on 16 vCPUs (AMD EPYC).", "PBEsol+U single point with band energies, 2 runs (60 atoms, 60 k-points, spin-polarised): 49 s (bands at 27 k-points) and 2.1 min (bands at 83 k-points) on 16 vCPUs (AMD EPYC).", "PBEsol+U DFPT permittivity and Born charges with their ground state (60 atoms, 36 k-points, further k-points of its own for the field's response, spin-polarised): 11 min on 16 vCPUs (AMD EPYC).", "phonopy, phonon spectrum and thermal properties from given force constants (30 atoms): 15 s on 4 vCPUs (AMD EPYC).", "phonopy, phonon density of states from given force constants (30 atoms): 9 s on 4 vCPUs (AMD EPYC).", "phonopy, phonon dispersion from given force constants (30 atoms): 2 s on 4 vCPUs (AMD EPYC).", "Together these used 401 vCPU-hours."]}}